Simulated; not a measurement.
{"formula": "Cs2GaTiBr6", "space_group": "Immm", "property": "electric field gradients and quadrupole couplings", "method": {"name": "r²SCAN+U+rVV10 (U = 1.4 eV on Ti)", "program": "dft", "known_error": "In our tests on 74 crystals, none a known magnet or with a U, 83 quadrupole couplings lay typically 10% from the measured ones, but small ones can be far off, and in four salts with nearly degenerate d orbitals Fe's Mössbauer splittings were mostly 1.6 to 3 times too large."}, "notes": ["The gradients are for atoms at rest. Vzz is the tensor's principal value of largest size. A coupling is the size of eQVzz/h, for the isotope's tabulated quadrupole moment Q (Stone, IAEA, INDC(NDS)-0833, 2021). A site's number counts its element's sites in the structure's order.", "The gradients are those of the magnetic state, whose order, uneven filling of the orbitals or slight distortion can give a site a gradient or an asymmetry that the structure's symmetry forbids. Where it makes a site's atoms differ, the largest is given. An NQR line leaves out the hyperfine field of that order, which would split it.", "The remaining notes are on the crystal's structure and ground state.", "In our tests on five chlorides and bromides, the gap in r²SCAN with a U was up to 1.5 eV too narrow.", "r²SCAN+U+rVV10 can choose the wrong magnetic order, or give one to a crystal that really has none.", "A U can give moments to a compound with one d electron that really has none, as it does the metal SrVO₃, and VO₂, whose ions really pair.", "With a U, an order of the d orbitals can distort a crystal far more than it really does."], "caution": "The crystal's structure or ground state is in some doubt; see the notes after the results.", "values": {"sites": {"Cs": {"Vzz_1e21_V_per_m2": -0.64, "asymmetry": 0.5, "isotope": "133Cs", "quadrupole_coupling_size_MHz": 0.053, "highest_NQR_line_MHz": 0.011}, "Ga": {"Vzz_1e21_V_per_m2": -0.33, "asymmetry": 0.05, "isotope": "69Ga", "quadrupole_coupling_size_MHz": 1.36, "highest_NQR_line_MHz": 0.68}, "Ti": {"Vzz_1e21_V_per_m2": 8.48, "asymmetry": 0.08, "isotope": "49Ti", "quadrupole_coupling_size_MHz": 50.6, "highest_NQR_line_MHz": 10.8}, "Br1": {"Vzz_1e21_V_per_m2": 19.8, "asymmetry": 0.2, "Vzz_axis": "along c (towards a neighbouring Ti)", "isotope": "79Br", "quadrupole_coupling_size_MHz": 148, "highest_NQR_line_MHz": 74.4}, "Br2": {"Vzz_1e21_V_per_m2": 20.1, "asymmetry": 0.11, "Vzz_axis": "towards a neighbouring Ti", "isotope": "79Br", "quadrupole_coupling_size_MHz": 150, "highest_NQR_line_MHz": 75.1}}}, "structure": {"cell": {"a": 7.78, "b": 7.827, "c": 11.083}, "sites": [["Cs", "4i", 0, 0, 0.2506], ["Ga", "2b", 0, 0.5, 0.5], ["Ti", "2d", 0.5, 0, 0.5], ["Br", "4j", 0.5, 0, 0.2642], ["Br", "8n", 0.2336, 0.2645, 0]], "relaxed_in": "r²SCAN+U+rVV10 (U = 1.4 eV on Ti)", "starting_structure": "a calculated one from the Alexandria database"}, "ground_state": {"method": "r²SCAN+U+rVV10", "program": "dft", "energy_above_hull_meV_per_atom": 54, "magnetic_order": "antiferromagnetic"}, "notes_on_the_results": {"notes": ["By Löwdin's projections, Br1's p orbital along the axis of Vzz holds 1.68 electrons, and the two across it 1.86 each on average; Br2's p orbital along the axis of Vzz holds 1.68 electrons, and the two across it 1.86 each on average. These counts move charge from anions to cations, so they compare only between sites with like neighbours, and to about 0.03 electron. In our tests an imbalance of under 0.2 electron followed the gradient poorly.", "The remaining notes are on the crystal's structure and ground state.", "The crystal's structure is within 0.1 Å of space group Fm-3m.", "The crystal's relaxation began in space group Fm-3m with 10 atoms in the primitive cell, and didn't keep that symmetry.", "The spins lie 7.8 Å or more apart and hardly couple, so they would be paramagnetic at all but the lowest temperatures.", "The electrons with a U may settle in several states, and this is the lowest that a search found in this cell."]}, "run_times": {"this_property": ["r²SCAN+U+rVV10 single point with electric field gradients (20 atoms, 64 k-points, spin-polarised): 63 s on 16 vCPUs (Intel Xeon).", "r²SCAN+U+rVV10 single point (20 atoms, 64 k-points, spin-polarised): 57 s on 16 vCPUs (Intel Xeon).", "Together these used 32 vCPU-minutes."]}}